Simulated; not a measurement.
{"formula": "YIr", "space_group": "Pm-3m", "property": "relaxed structure and formation energy", "method": {"name": "r²SCAN", "program": "our DFT code", "known_error": "On alloys and other crystals with few anions or none in our tests, it missed measured formation enthalpies by 0.05 eV per atom and volumes by 1.5% on average."}, "notes": ["A learned potential took the relaxation's first steps, and DFT finished it. No distortion of lower symmetry was looked for, except any that an order of spins or orbitals brings, so the crystal may be unstable against one.", "The values with spin–orbit coupling rest on a further run, with no atom moved and the spins started along c. All the others leave it out. In our tests on six compounds, our DFT code and VASP differed by 0.01 eV per atom on average in the coupling's effect on the formation energy.", "The hull is built from a list of measured and predicted phases of these elements, in the same method. Most of those were relaxed by a learned potential and then loosely by DFT, which in a few left the potential's cell as it was.", "In our tests the cohesive energies of 22 transition metals missed by 0.4 eV per atom on average, and a compound carries its elements' errors in proportion.", "The states at the Fermi level are averaged over about 0.1 eV.", "The formation energy is relative to hcp Y (ferromagnetic in r²SCAN, unlike the real metal; the moments lower it by about 40 meV per atom) and fcc Ir."], "caution": "Some of these results are doubtful; see the notes after them.", "values": {"formation_energy_eV_per_atom": -0.863, "energy_above_hull_meV_per_atom": 0, "cohesive_energy_eV_per_atom": 6.48, "band_gap_eV": 0.0, "states_at_fermi_level_per_eV_per_atom": 0.25, "unenhanced_sommerfeld_coefficient_mJ_per_K2_per_mol_of_atoms": 0.59, "density_g_per_cm3": 11.7, "volume_Å3_per_atom": 19.95, "magnetic_order": "antiferromagnetic", "kind_of_order_is_decided_in_this_method": false, "net_moment_μB_per_formula_unit": 0.0, "formation_energy_with_spin_orbit_eV_per_atom": -0.837, "band_gap_with_spin_orbit_eV": 0.0, "states_at_fermi_level_with_spin_orbit_per_eV_per_atom": 0.27, "dimensions_of_bonding": 3, "is_polar": false, "nearest_neighbours_Å": {"Y–Ir": 2.96}, "neighbours": {"Y": "8 Ir at 2.96 Å and 6 Y at 3.42 Å", "Ir": "8 Y at 2.96 Å and 6 Ir at 3.42 Å"}, "lowest_mixture_of_other_formulas": [{"formula": "Y4Ir3", "space_group": "R-3m", "share_of_atoms": 0.7, "formation_energy_eV_per_atom": -0.859, "structure_is_from": "Alexandria"}, {"formula": "YIr2", "space_group": "Fd-3m", "share_of_atoms": 0.3, "formation_energy_eV_per_atom": -0.872, "structure_is_from": "the Materials Project"}], "energy_above_that_mixture_meV_per_atom": 0}, "measured": ["Measured at an unlisted temperature: a = 3.400 Å (Zeitschrift für Metallkunde 80, 192, 1989; COD 1523282). The relaxed volume is 1.5% larger.", "The measured enthalpy of formation is −0.683 ± 0.039 eV per atom, by direct-synthesis calorimetry, taken here to be of the form with space group Pm-3m (Selhaoui and Kleppa, Journal de Chimie Physique et de Physico-Chimie Biologique, 1993).", "A measured enthalpy of formation is usually for about 298 K, and from the elements in their standard states. It includes zero-point motion and the heat that the compound and its elements take up from 0 K, which a calculated formation energy leaves out.", "Measured: formation enthalpy -132 kJ/mol, or -0.683 eV/atom (powder, direct synthesis calorimetry at 1473 K).", "Measured: formation enthalpy -132 kJ/mol (powder, direct synthesis calorimetry at 1473 K).", "Measured: volume 19.65 Å³/atom (diffraction)."], "structure": {"cell": {"a": 3.417}, "sites": [["Y", "1a", 0, 0, 0], ["Ir", "1b", 0.5, 0.5, 0.5]], "relaxed_in": "r²SCAN", "before_relaxation": {"source": "a measured one from the Crystallography Open Database", "space_group": "Pm-3m", "cell": {"a": 3.4}, "sites": [["Y", "1a", 0, 0, 0], ["Ir", "1b", 0.5, 0.5, 0.5]]}}, "notes_on_the_results": {"notes": ["Learned potentials relaxed some other structures of this formula and put them higher, and DFT didn't calculate them. The nearest is in space group Cmcm, and is estimated to lie about 80 meV per atom higher.", "The relaxed crystal is itself among the listed phases, one from the Materials Project, and the Materials Project or the COD lists a sample in its space group.", "The magnetic order is undecided, since the lowest states are too close to rank with confidence. DFT often gives a metal weak moments that the real one lacks, so this one's may not be real.", "In its magnetic order, a distortion strains the crystal by up to 0.9%, which is averaged out in the structure that is given.", "It has no gap, as the valence and conduction bands overlap, by at least 0.43 eV.", "With spin–orbit coupling it has no gap, as the valence and conduction bands overlap by at least 0.34 eV. Without it there is none, as they overlap by at least 0.43 eV. The two overlaps come from different k-points, so a change in them needn't all be the coupling's."]}, "run_times": {"relaxation_and_ground_state": ["Our DFT code, r²SCAN single point, 8 runs: from 1 s (2 atoms, 2,048 k-points, light settings) to 27 s (8 atoms, 512 k-points, spin-polarised, light settings) on 4 vCPUs, summing to 74 s.", "Our DFT code, r²SCAN relaxation, 5 runs (spin-polarised): from 15 s (2 atoms, 2,916 k-points, 4 steps) to 58 s (4 atoms, 486 k-points, 5 steps) on 4 vCPUs, summing to 3.1 min.", "Our DFT code, r²SCAN relaxation (4 atoms, 2,744 k-points, spin-polarised, 7 steps): 65 s on 16 vCPUs (Intel Xeon).", "Our DFT code, r²SCAN single point with band energies, 2 runs (4 atoms, 2,744 k-points, spin-polarised): 9 s (bands at 256 k-points) and 16 s (bands at 812 k-points) on 16 vCPUs (AMD EPYC).", "Our DFT code, r²SCAN single point with band energies, 2 runs (4 atoms, 2,744 k-points, spin-polarised): 27 s (bands at 47 k-points) and 29 s (bands at 64 k-points) on 4 vCPUs (AMD EPYC).", "Our DFT code, r²SCAN single point with density of states (4 atoms, 1,728 k-points, spin-polarised): 23 s on 4 vCPUs (AMD EPYC).", "Our DFT code, r²SCAN+SOC single point with density of states (4 atoms, 1,728 k-points): 39 s on 16 vCPUs (AMD EPYC).", "Our DFT code, r²SCAN+SOC single point with band energies (4 atoms, 1,728 k-points, bands at 14 k-points): 39 s on 16 vCPUs (AMD EPYC).", "Together these used 68 vCPU-minutes."]}}